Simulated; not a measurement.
{"formula": "Ca10(PO4)6Se", "space_group": "P-3", "property": "electronic permittivity and Born charges", "method": {"name": "HSE06 perturbation theory, with the ions held, on the structure from r²SCAN", "program": "dft", "known_error": "In our tests of HSE06 on 19 crystals without moments, the electronic permittivity was typically 2% from the measured one, and at worst 35% too low."}, "notes": ["The indices and the reflectance, at normal incidence, hold well below the gap and above the vibrations, and the polarisability is by Clausius and Mossotti's relation. A single permittivity is a mean over directions, and the single index and the reflectance follow from the mean electronic permittivity. The principal indices are listed lowest first, and the birefringence is their spread.", "Tensors have x along a and y in the plane of a and b, and a Born tensor is that of the atom at its site's listed position, with a row for each direction of the field. An element's sites are numbered in the structure's order.", "The structure's stability wasn't tested in HSE06.", "The remaining notes are on the crystal's structure and ground state.", "The gap in r²SCAN is typically 20 to 30% too narrow, by our tests."], "values": {"electronic_permittivity": 2.88, "refractive_index": 1.7, "principal_refractive_indices": [1.692, 1.699, 1.699], "birefringence": 0.006, "reflectance_below_the_gap": 0.067, "electronic_polarisability_Å3_per_formula_unit": 49.0, "electronic_permittivity_tensor": [[2.89, 0, 0], [0, 2.89, 0], [0, 0, 2.86]], "born_charges_e": [{"site": "Ca1", "mean": 2.45, "tensor": [[2.54, -0.06, 0], [0.06, 2.54, 0], [0, 0, 2.27]]}, {"site": "Ca2", "mean": 2.48, "tensor": [[2.41, -0.1, 0], [0.1, 2.41, 0], [0, 0, 2.63]]}, {"site": "Ca3", "mean": 2.43, "tensor": [[2.43, 0.05, 0.24], [-0.03, 2.32, -0.22], [0.2, -0.16, 2.54]]}, {"site": "P", "mean": 3.36, "tensor": [[3.46, 0.1, -0.08], [-0.02, 3.44, 0.1], [-0.12, -0.07, 3.19]]}, {"site": "O1", "mean": -1.78, "tensor": [[-1.71, 0.26, -0.25], [0.29, -1.54, 0.28], [-0.19, 0.24, -2.08]]}, {"site": "O2", "mean": -1.76, "tensor": [[-1.48, 0.02, 0.35], [0.07, -1.66, -0.22], [0.37, -0.13, -2.15]]}, {"site": "O3", "mean": -1.79, "tensor": [[-1.56, 0.06, -0.04], [0.07, -2.42, -0.25], [-0.1, -0.22, -1.4]]}, {"site": "O4", "mean": -1.81, "tensor": [[-2.49, -0.37, 0.04], [-0.38, -1.53, -0.03], [0.04, 0.01, -1.42]]}, {"site": "Se", "mean": -1.71, "tensor": [[-1.64, 0.04, 0], [-0.04, -1.64, 0], [0, 0, -1.84]]}]}, "structure": {"cell": {"a": 9.497, "c": 6.827}, "sites": [["Ca", "2d", "1/3", "2/3", 0.0124], ["Ca", "2d", "1/3", "2/3", 0.5204], ["Ca", "6g", 0.0128, 0.2626, 0.7496], ["P", "6g", 0.029, 0.4002, 0.2511], ["O", "6g", 0.0704, 0.3069, 0.4043], ["O", "6g", 0.0993, 0.3902, 0.0525], ["O", "6g", 0.1159, 0.5838, 0.302], ["O", "6g", 0.1569, 0.6734, 0.7551], ["Se", "1a", 0, 0, 0]], "relaxed_in": "r²SCAN", "starting_structure": "a measured one from the Crystallography Open Database"}, "ground_state": {"method": "r²SCAN", "program": "dft", "energy_above_hull_meV_per_atom": 0, "magnetic_order": "none"}, "run_times": {"this_property": ["HSE06 single point (41 atoms, 9 k-points): 27 s on 16 vCPUs (AMD EPYC).", "HSE06 DFPT permittivity and Born charges with their ground state (41 atoms, 9 k-points): 8.0 min on 32 vCPUs (AMD EPYC).", "Together these used 4.4 vCPU-hours."]}}